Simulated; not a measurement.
{"formula": "Ba6ZnIn2", "space_group": "P4_2/mnm", "property": "Bader charges", "method": {"name": "r²SCAN, with Bader's analysis of the density", "program": "our DFT code", "known_error": "In our tests on over 100 crystals, our DFT code's and VASP's mean charges of an element differed by 0.01 e in the median, and by about 0.3 e at most, in perchlorates, where our DFT code's match a calculation with all the electrons."}, "notes": ["A Bader charge is not an oxidation state: in a salt it's usually smaller, and in an alloy it also counts how the atoms share the space.", "Our own script averages the atoms' charges, and gives any maximum of the density on a bond between two like atoms of a non-metal or metalloid to those atoms.", "The remaining notes are on the crystal's structure and ground state.", "r²SCAN can give a metal moments that are too large, or that the real one lacks, and can choose the wrong order."], "caution": "Some of these results are doubtful; see the notes after them.", "structure": {"cell": {"a": 11.506, "c": 5.96}, "sites": [["Ba", "4f", 0.3859, 0.3859, 0], ["Ba", "8i", 0.0267, 0.2952, 0], ["Zn", "2a", 0, 0, 0], ["In", "4g", 0.299, 0.701, 0]], "relaxed_in": "r²SCAN", "starting_structure": "a calculated one from the Alexandria database"}, "values": {"mean_charges_e": null}, "ground_state": {"method": "r²SCAN", "program": "our DFT code", "energy_above_hull_meV_per_atom": 24, "magnetic_order": "ferromagnetic", "kind_of_order_is_decided_in_this_method": false}, "notes_on_the_results": {"notes": ["A run for this analysis departs from the ground state's: a moment differs by 0.27 μB. So one of the two isn't converged, or they are in different states. For that reason its figures, which follow, don't count as the crystal's values.", "Bader charges, in e, as each element's mean: Ba +0.89, Zn −1.18 and In −2.07.", "The atoms' regions have mean volumes, in Å³, of: Ba 38.3, Zn 37.0 and In 63.9."]}, "run_times": {"this_property": ["Our DFT code, r²SCAN single point with Bader charges, 2 runs (18 atoms, 108 k-points, spin-polarised): 2.2 to 2.7 min each on 16 vCPUs (AMD EPYC)."]}}